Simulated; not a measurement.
{"formula": "MnPt2Zn6", "space_group": "C2/m", "property": "electric field gradients and quadrupole couplings", "method": {"name": "r²SCAN", "program": "dft", "known_error": "These runs use the DFT code's usual PAW data, as the ground state did."}, "notes": ["The gradients are for atoms at rest. Vzz is the tensor's principal value of largest size. A coupling is the size of eQVzz/h, for the isotope's tabulated quadrupole moment Q (Stone, IAEA, INDC(NDS)-0833, 2021). A site's number counts its element's sites in the structure's order.", "Spin–orbit coupling is left out, which can move the gradients at and beside Pt. In our tests it moved some heavy elements' by next to nothing, and Bi's in Bi₂Se₃ by over half.", "We haven't compared a gradient at Pt with measurement, so the known error doesn't cover it.", "The gradients are those of the magnetic state, whose order, uneven filling of the orbitals or slight distortion can give a site a gradient or an asymmetry that the structure's symmetry forbids. Where it makes a site's atoms differ, the largest is given. An NQR line leaves out the hyperfine field of that order, which would split it.", "The remaining notes are on the crystal's structure and ground state.", "r²SCAN can give a metal moments that are too large, or that the real one lacks, and can choose the wrong order."], "caution": "Some of these results are doubtful; see the notes after them.", "structure": {"cell": {"a": 11.617, "b": 3.826, "c": 6.083, "beta": 109.09}, "sites": [["Mn", "2a", 0, 0, 0], ["Pt", "4i", 0.4389, 0, 0.6703], ["Zn", "4i", 0.1052, 0, 0.663], ["Zn", "4i", 0.2226, 0, 0.3373], ["Zn", "4i", 0.3324, 0, 0.0018]], "relaxed_in": "r²SCAN", "starting_structure": "a calculated one from the Alexandria database"}, "values": {"sites": {"Mn": {"Vzz_1e21_V_per_m2": 4.99, "asymmetry": 0.06, "isotope": "55Mn", "quadrupole_coupling_size_MHz": 39.8, "highest_NQR_line_MHz": 11.9}, "Pt": {"Vzz_1e21_V_per_m2": -2.68, "asymmetry": 0.62, "Vzz_axis": "along c"}, "Zn1": {"Vzz_1e21_V_per_m2": 2.25, "asymmetry": 0.35, "isotope": "67Zn", "quadrupole_coupling_size_MHz": 6.65, "highest_NQR_line_MHz": 1.95}, "Zn2": {"Vzz_1e21_V_per_m2": -3.71, "asymmetry": 0.85, "isotope": "67Zn", "quadrupole_coupling_size_MHz": 10.9, "highest_NQR_line_MHz": 2.97}, "Zn3": {"Vzz_1e21_V_per_m2": -2.49, "asymmetry": 0.22, "isotope": "67Zn", "quadrupole_coupling_size_MHz": 7.34, "highest_NQR_line_MHz": 2.18}}}, "ground_state": {"method": "r²SCAN", "program": "dft", "energy_above_hull_meV_per_atom": 64, "magnetic_order": "ferromagnetic"}, "notes_on_the_results": {"notes": ["By Löwdin's projections in the DFT code, Pt's d orbitals hold 9.31 electrons, and dxy + dx²−y² − (dxz + dyz)/2 − dz² is +0.01, with z along the axis of Vzz. These counts move charge from anions to cations, so they compare only between sites with like neighbours, and to about 0.03 electron. A positive imbalance makes Vzz more positive, but uneven p orbitals, which aren't counted, often outweigh it.", "The gradient at Pt is what is left of large parts that cancel.", "At Mn, Zn1, Zn2 and Zn3, a coarser mesh of k-points may change the gradient by up to a quarter, or by 0.04 × 10²¹ V/m² where it is small.", "Where the asymmetry is near 1, Vzz's sign and axis say little."]}, "run_times": {"this_property": ["r²SCAN single point with electric field gradients (9 atoms, 3,402 k-points, spin-polarised): 4.4 min on 16 vCPUs (Intel Xeon).", "r²SCAN single point with electric field gradients on a coarser k-mesh as a check (9 atoms, 1,617 k-points, spin-polarised): 95 s on 16 vCPUs (Intel Xeon).", "r²SCAN single point (9 atoms, 864 k-points, spin-polarised): 71 s on 16 vCPUs (AMD EPYC).", "Together these used 1.9 vCPU-hours."]}}